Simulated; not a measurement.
{"formula": "C3H9AsN6O4", "space_group": "P-1", "property": "Bader charges", "method": {"name": "r²SCAN+rVV10, with Bader's analysis of the density", "program": "our DFT code", "known_error": "In our tests on over 100 crystals, our DFT code's and VASP's mean charges of an element differed by 0.01 e in the median, and by about 0.3 e at most, in perchlorates, where our DFT code's match a calculation with all the electrons."}, "notes": ["Sites are numbered by element in the order of the structure's list, and are given only where an element's atoms differ by 0.05 e or more.", "A Bader charge is not an oxidation state: in a salt it's usually smaller, and in an alloy it also counts how the atoms share the space.", "Our own script averages the atoms' charges, and gives any maximum of the density on a bond between two like atoms of a non-metal or metalloid to those atoms.", "The remaining notes are on the crystal's structure and ground state.", "In a crystal of molecules, the gap in r²SCAN+rVV10 was typically 35 to 45% narrower than by G₀W₀ in our tests."], "caution": "The crystal's structure or ground state is in some doubt; see the notes after the results.", "values": {"mean_charges_e": {"C": 1.75, "H": 0.54, "As": 2.82, "O": -1.24, "N": -1.32}, "charges_of_unlike_sites_e": {"C1": 1.77, "C2": 1.78, "C3": 1.7, "H1": 0.51, "H2": 0.5, "H3": 0.66, "H4": 0.49, "H5": 0.55, "H6": 0.47, "H7": 0.65, "H8": 0.5, "H9": 0.5, "N1": -1.38, "N2": -1.32, "N3": -1.3, "N4": -1.3, "N5": -1.3, "N6": -1.33}, "mean_basin_volumes_Å3": {"C": 4.5, "H": 2.4, "As": 8.1, "O": 17.4, "N": 15.8}}, "structure": {"cell": {"a": 4.651, "b": 9.163, "c": 10.312, "alpha": 82.2, "beta": 87.79, "gamma": 82}, "sites": [["C", "2i", 0.0785, 0.3313, 0.3769], ["C", "2i", 0.057, 0.8699, 0.7152], ["C", "2i", 0.2353, 0.8148, 0.5167], ["H", "2i", -0.0608, 0.9049, 0.9018], ["H", "2i", 0.1884, 0.5244, 0.4248], ["H", "2i", 0.1521, 0.7463, 0.127], ["H", "2i", 0.1469, 0.0316, 0.8192], ["H", "2i", 0.2473, 0.2673, 0.2009], ["H", "2i", 0.3083, 0.4804, 0.2739], ["H", "2i", 0.2994, 0.5672, 0.8897], ["H", "2i", 0.3949, 0.7905, 0.3342], ["H", "2i", 0.4805, 0.0666, 0.5942], ["As", "2i", 0.3662, 0.3188, 0.9367], ["O", "2i", 0.1451, 0.1925, 0.9306], ["O", "2i", 0.1847, 0.4871, 0.8699], ["O", "2i", 0.345, 0.708, 0.1724], ["O", "2i", 0.4874, 0.3212, 0.0862], ["N", "2i", 0.105, 0.2437, 0.2795], ["N", "2i", 0.0276, 0.948, 0.815], ["N", "2i", 0.0892, 0.6967, 0.5187], ["N", "2i", 0.2334, 0.4439, 0.3642], ["N", "2i", 0.2303, 0.9018, 0.6132], ["N", "2i", 0.4021, 0.8464, 0.4123]], "relaxed_in": "r²SCAN+rVV10", "starting_structure": "a calculated one from the Materials Cloud three-dimensional crystals database, as copied in the data set Massive Atomic Diversity"}, "ground_state": {"method": "r²SCAN+rVV10", "program": "our DFT code", "energy_above_hull_meV_per_atom": 53, "magnetic_order": "none"}, "notes_on_the_results": {"notes": ["The basins leave out 4% of the cell, where the density is under 0.001 electrons per bohr³.", "The remaining notes are on the crystal's structure and ground state.", "The crystal's relaxation moved far from the starting structure."]}, "run_times": {"this_property": ["Our DFT code, r²SCAN+rVV10 single point with Bader charges (46 atoms, 96 k-points): 34 s on 16 vCPUs (AMD EPYC)."]}}